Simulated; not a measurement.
{"formula": "Ti4Cr2In3C3", "space_group": "C2/c", "property": "Bader charges", "method": {"name": "r²SCAN, with Bader's analysis of the density", "program": "our DFT code", "known_error": "In our tests on over 100 crystals, our DFT code's and VASP's mean charges of an element differed by 0.01 e in the median, and by about 0.3 e at most, in perchlorates, where our DFT code's match a calculation with all the electrons."}, "notes": ["A Bader charge is not an oxidation state: in a salt it's usually smaller, and in an alloy it also counts how the atoms share the space.", "Our own script averages the atoms' charges, and gives any maximum of the density on a bond between two like atoms of a non-metal or metalloid to those atoms.", "Electrons between the atoms, as in an electride, count as an atom's unless the density has a maximum there.", "The remaining notes are on the crystal's structure and ground state.", "r²SCAN puts the magnetic metals Cr, Fe and Co too low in energy beside many of their compounds, so one that has been made can seem unstable, most of all where that element is among its competing phases.", "r²SCAN can give a metal moments that are too large, or that the real one lacks, and can choose the wrong order."], "values": {"mean_charges_e": {"Ti": 1.5, "Cr": 0.89, "In": -0.65, "C": -1.94}, "mean_basin_volumes_Å3": {"Ti": 9.9, "Cr": 11.5, "In": 24.0, "C": 12.7}}, "structure": {"cell": {"a": 9.261, "b": 5.353, "c": 14.278, "beta": 102.67}, "sites": [["Ti", "8f", 0.1099, 0.084, 0.08], ["Ti", "8f", 0.2238, 0.0828, 0.42], ["Cr", "8f", 0.0589, 0.4142, 0.9227], ["In", "4e", 0, 0.9092, 0.25], ["In", "8f", 0.1624, 0.4209, 0.2498], ["C", "4c", 0.25, 0.25, 0], ["C", "8f", 0.0829, 0.2515, 0.4996]], "relaxed_in": "r²SCAN", "starting_structure": "a calculated one from the Open Quantum Materials Database"}, "ground_state": {"method": "r²SCAN", "program": "our DFT code", "energy_above_hull_meV_per_atom": 97, "magnetic_order": "antiferromagnetic"}, "run_times": {"this_property": ["Our DFT code, r²SCAN single point with Bader charges (48 atoms, 144 k-points, spin-polarised): 4.6 min on 16 vCPUs (Intel Xeon)."]}}